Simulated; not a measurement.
{"formula": "Sr4Bi3F17", "space_group": "P1", "property": "refractive index and optical absorption", "method": {"name": "r²SCAN by independent particles, moved to HSE06's gap, without excitons, local fields, phonons or spin–orbit coupling", "program": "dft", "known_error": "In our tests on 54 crystals with direct gaps over 1.2 eV, it missed the refractive index measured below the gap by 3% on average, while Abbe numbers were about a quarter too high, and absorption near the edge was often only half the measured."}, "notes": ["If p, d or f levels of Bi form a band edge, spin–orbit coupling mixes them, which can brighten a weak or forbidden transition, though not one that parity forbids, and can shrink the spread between polarisations.", "The onsets share the error of HSE06's gap. In our tests on 56 compounds of Tl, Pb or Bi, HSE06 without spin–orbit coupling missed the measured gap by 0.5 eV on average, and was usually too wide.", "Coordinates of k are in the reciprocal axes of the conventional cell.", "The remaining notes are on the crystal's structure and ground state.", "Without spin–orbit coupling, the gap in r²SCAN of a compound of Pb, Bi or Po can be far wider than the real one, as it is in PbTe and Bi₂Te₃.", "With spin–orbit coupling a gap in r²SCAN is usually too narrow, so it needn't be nearer the real one than the gap without."], "caution": "Some of these results are doubtful; see the notes after them.", "structure": {"cell": {"a": 9.132, "b": 9.16, "c": 9.196, "alpha": 73.14, "beta": 73.11, "gamma": 73.37}, "sites": [["Sr", "1a", 0, 0, 0], ["Sr", "1a", 0.037, 0.6392, 0.7886], ["Sr", "1a", 0.2024, 0.9529, 0.3564], ["Sr", "1a", 0.2507, 0.5943, 0.1528], ["Sr", "1a", 0.3541, 0.2056, 0.9459], ["Sr", "1a", 0.4025, 0.8556, 0.7461], ["Sr", "1a", 0.5619, 0.164, 0.3181], ["Sr", "1a", 0.6062, 0.8034, 0.0972], ["Bi", "1a", 0.1214, 0.2823, 0.5968], ["Bi", "1a", 0.4547, 0.518, 0.5078], ["Bi", "1a", 0.6846, 0.4419, 0.8925], ["Bi", "1a", 0.7668, 0.0756, 0.6662], ["Bi", "1a", 0.8456, 0.7456, 0.4344], ["Bi", "1a", 0.9212, 0.3533, 0.2134], ["F", "1a", 0.0178, 0.0651, 0.7002], ["F", "1a", 0.0573, 0.5637, 0.5215], ["F", "1a", 0.0555, 0.8257, 0.257], ["F", "1a", 0.0958, 0.1494, 0.1238], ["F", "1a", 0.1137, 0.2509, 0.3522], ["F", "1a", 0.1391, 0.4411, 0.0287], ["F", "1a", 0.1657, 0.7585, 0.9145], ["F", "1a", 0.2288, 0.1116, 0.7997], ["F", "1a", 0.2592, 0.4149, 0.7127], ["F", "1a", 0.2799, 0.74, 0.5923], ["F", "1a", 0.305, 0.9023, 0.0463], ["F", "1a", 0.3272, 0.0605, 0.5087], ["F", "1a", 0.3374, 0.391, 0.3921], ["F", "1a", 0.3766, 0.6961, 0.298], ["F", "1a", 0.4416, 0.0402, 0.1879], ["F", "1a", 0.4623, 0.3607, 0.075], ["F", "1a", 0.5093, 0.651, 0.9736], ["F", "1a", 0.5063, 0.5343, 0.7397], ["F", "1a", 0.5467, 0.2412, 0.5927], ["F", "1a", 0.5549, 0.9789, 0.8398], ["F", "1a", 0.6181, 0.6925, 0.4083], ["F", "1a", 0.638, 0.4297, 0.298], ["F", "1a", 0.6417, 0.9412, 0.5392], ["F", "1a", 0.6633, 0.2001, 0.8665], ["F", "1a", 0.7617, 0.9227, 0.2134], ["F", "1a", 0.7678, 0.6544, 0.7141], ["F", "1a", 0.7901, 0.2387, 0.095], ["F", "1a", 0.8118, 0.56, 0.0147], ["F", "1a", 0.843, 0.1342, 0.385], ["F", "1a", 0.8438, 0.8749, 0.894], ["F", "1a", 0.8463, 0.3306, 0.5806], ["F", "1a", 0.9505, 0.5832, 0.2598], ["F", "1a", 0.9672, 0.3544, 0.8208], ["F", "1a", 0.9643, 0.8605, 0.5606]], "relaxed_in": "r²SCAN", "starting_structure": "a guess, made by putting other elements into another crystal's structure, and relaxing or resizing it with learned potentials"}, "values": {"refractive_index_at_long_wavelengths": 1.67, "electronic_permittivity": 2.78, "refractive_index_at_589_nm": 1.69, "birefringence_at_long_wavelengths": 0.004, "birefringence_at_589_nm": 0.004, "abbe_number": 51, "onset_of_direct_absorption_at_1_per_μm_eV": 6.43, "onset_above_band_gap_eV": 0.04, "onset_of_direct_absorption_at_10_per_μm_eV": 6.71, "direct_absorption_at_589_nm_per_μm": 0, "efficiency_of_an_ideal_solar_cell_0.5_μm_thick_by_direct_absorption_percent": 0.0}, "ground_state": {"method": "r²SCAN", "program": "dft", "energy_above_hull_meV_per_atom": 0, "magnetic_order": "none"}, "notes_on_the_results": {"notes": ["Every transition is moved up by 0.95 eV, which makes the least direct gap 6.41 eV, as in HSE06. That is also its band gap, to within 0.02 eV.", "The transition across r²SCAN's least direct gap, at the zone-boundary point k = (0.5, 0, 0), is weak: its Kane energy 2|p|²/m is 0.04 eV, as a mean over polarisations. The first transition at that point whose mean Kane energy is 1 eV or more lies 0.39 eV higher.", "Some polarisation reaches 1 per μm at 6.41 eV, and at 6.54 eV all of them do, a spread of 0.13 eV. The first polarisation lies at 26° from a and the last at 28° from c, 87° apart.", "Up to 13 eV, the mean ε₂, smoothed by 0.1 eV, has peaks of 2.8 at 7.8 eV and 2.9 at 9.0 eV.", "Spin–orbit coupling, which is left out, narrows the least direct gap by 0.89 eV, and may move the onsets by as much.", "The remaining notes are on the crystal's structure and ground state.", "The ground state's band edges weren't searched for again with spin–orbit coupling, so its gap with that may be too wide."]}, "run_times": {"this_property": ["HSE06 single point with band energies (48 atoms, 8 k-points, bands at 6 k-points): 74 s on 32 vCPUs (AMD EPYC).", "r²SCAN single point with independent-particle optics (48 atoms, 3×3×3 k-mesh, 389 bands, k·p interpolation between the k-points): 1.9 min on 16 vCPUs (AMD EPYC).", "r²SCAN single point with independent-particle optics (48 atoms, 3×3×3 k-mesh, 1 k-point for the optics, 131 empty bands): 67 s on 16 vCPUs (AMD EPYC).", "Together these used 88 vCPU-minutes."]}}